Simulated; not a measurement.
{"formula": "La2Zn3Al5", "space_group": "Ibam", "property": "orbital make-up of the electronic states", "method": {"name": "r²SCAN, with Löwdin's projections of the states", "program": "our DFT code", "known_error": "In our tests on 61 crystals, our DFT code and VASP agreed within 0.05 eV on a centre and 1 point on a share nine times in ten, but another choice of orbitals often changes a share by 10 to 60% of itself, and typically moves a centre by 0.1 eV, or by 0.3 for an early metal's d and 0.7 for a metal's p."}, "notes": ["Our DFT code projects the states on free atoms' orbitals, made orthogonal by Löwdin's method, and our own script averages over energy, so counts and shares are approximate.", "A shell's centre is the mean energy of the middle 80% of its filled states, over all its element's atoms, and its marks are the means around their 10% and 90% points. Its count includes its share of the bonds, so a formally empty shell has one too.", "In our tests against measurement (in arXiv:1505.05245 and arXiv:2007.11150), r²SCAN put the d states of Zn and Cd 1.6 to 3.2 eV too high.", "Energies are from the Fermi level, and states are counted down to −12 eV, or −17 for La 5d, Zn 3d and Al 3p. A shell may have gaps between its marks, so its centre is a mean and needn't be a level. Weight in a distant band can pull a mark far out, and the centre too.", "Densities of states are of both spins, and are converged to about 5%, except beside narrow peaks and in dips. Those at the Fermi level are averaged over about 0.1 eV, so beside a steep edge they take in its tail.", "The rest of the states lies in shells that aren't named, such as most elements' outer s, or in no orbital, as between the atoms. Most metals' empty p shells aren't projected on, so their neighbours' counts and shares take in part of that weight.", "The d shell of La is wide enough to take in part of the neighbours' states, so its weight in the filled states and at the Fermi level can be too high.", "The f shell of La is empty in the free atom, so its count is mixed in from other states, and its weight in the filled states and at the Fermi level depends much on the projection."], "structure": {"cell": {"a": 10.882, "b": 12.162, "c": 6.073}, "sites": [["La", "8j", 0.2472, 0.1263, 0], ["Zn", "4a", 0, 0, 0.25], ["Zn", "8j", 0.137, 0.3782, 0], ["Al", "4b", 0.5, 0, 0.25], ["Al", "8g", 0, 0.2571, 0.25], ["Al", "8j", 0.1336, 0.8773, 0]], "relaxed_in": "r²SCAN", "starting_structure": "a calculated one from the Alexandria database"}, "values": {"filled_shells": {"La 5d": {"electrons_per_atom": 2.5, "centre_eV": -2.24, "lower_mark_eV": -6.2, "upper_mark_eV": -0.5}, "La 4f": {"electrons_per_atom": 0.1, "centre_eV": -1.67, "lower_mark_eV": -4.8, "upper_mark_eV": -0.2}, "Zn 3d": {"electrons_per_atom": 9.9, "centre_eV": -7.77, "lower_mark_eV": -8.0, "upper_mark_eV": -7.5}, "Al 3p": {"electrons_per_atom": 2.5, "centre_eV": -3.0, "lower_mark_eV": -7.1, "upper_mark_eV": -0.9}}, "states_at_the_fermi_level_per_eV_per_atom": 0.25, "mean_states_per_eV_per_atom_in_ranges_from_the_fermi_level": {"−1.5 to 0 eV": 0.4, "−0.3 to 0 eV": 0.22, "0 to 0.3 eV": 0.24, "0 to 1.5 eV": 0.43}, "shares_at_the_fermi_level_percent": {"Al 3p": 41, "La 5d": 32, "La 4f": 7, "Zn 3d": 1, "the rest": 19}, "states_at_the_fermi_level_per_eV_per_atom_of_its_element": {"La 5d": 0.4, "La 4f": 0.091, "Zn 3d": 0.008, "Al 3p": 0.2}}, "ground_state": {"method": "r²SCAN", "program": "our DFT code", "energy_above_hull_meV_per_atom": 1, "magnetic_order": "none"}, "notes_on_the_results": {"notes": ["Within 1.5 eV of the Fermi level the density of states, per eV and atom and averaged over about 0.1 eV, is highest (0.80) at the upper end of that range. Within 1.5 eV of the Fermi level it is lowest (0.20) at −0.15 eV."]}, "run_times": {"this_property": ["Our DFT code, r²SCAN single point with density of states (20 atoms, 7×7×7 k-mesh, 12×12×12 k-mesh for the density of states): 97 s on 16 vCPUs (AMD EPYC)."]}}